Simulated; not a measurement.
{"formula": "Ni3RhSi2", "space_group": "Pmc2_1", "property": "Bader charges", "method": {"name": "r²SCAN, with Bader's analysis of the density", "program": "our DFT code", "known_error": "In our tests on over 100 crystals, our DFT code's and VASP's mean charges of an element differed by 0.01 e in the median, and by about 0.3 e at most, in perchlorates, where our DFT code's match a calculation with all the electrons."}, "notes": ["Sites are numbered by element in the order of the structure's list, and are given only where an element's atoms differ by 0.05 e or more.", "A Bader charge is not an oxidation state: in a salt it's usually smaller, and in an alloy it also counts how the atoms share the space.", "Our own script averages the atoms' charges, and gives any maximum of the density on a bond between two like atoms of a non-metal or metalloid to those atoms.", "Electrons between the atoms, as in an electride, count as an atom's unless the density has a maximum there."], "values": {"mean_charges_e": {"Ni": -0.27, "Rh": -0.55, "Si": 0.67}, "charges_of_unlike_sites_e": {"Ni1": 0.01, "Ni2": -0.36, "Ni3": -0.45}, "mean_basin_volumes_Å3": {"Ni": 11.2, "Rh": 15.2, "Si": 10.0}}, "structure": {"cell": {"a": 3.599, "b": 6.893, "c": 5.549}, "sites": [["Ni", "2a", 0, 0.0738, 0], ["Ni", "2a", 0, 0.3004, 0.3976], ["Ni", "2b", 0.5, 0.1874, 0.6882], ["Rh", "2b", 0.5, 0.4244, 0.078], ["Si", "2a", 0, 0.3767, 0.7925], ["Si", "2b", 0.5, 0.1195, 0.2892]], "relaxed_in": "r²SCAN", "starting_structure": "a calculated one from the Alexandria database"}, "ground_state": {"method": "r²SCAN", "program": "our DFT code", "energy_above_hull_meV_per_atom": 0, "magnetic_order": "none"}, "run_times": {"this_property": ["Our DFT code, r²SCAN single point with Bader charges (12 atoms, 660 k-points): 1.8 min on 4 vCPUs (AMD EPYC)."]}}